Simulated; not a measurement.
{"formula": "Li3FeRhO5", "space_group": "P-1", "property": "relaxed structure and formation energy", "method": {"name": "r²SCAN+U (U = 2.5 eV on Fe)", "program": "dft", "known_error": "On oxides and halides with a U in our tests, it missed measured formation enthalpies by 0.03 eV per atom and volumes by 1% on average. Its competing phases and elements may have used any of our builds. Put on one zero, their energies agreed within 0.13 meV per atom in nine of ten, but about one magnetic run in fifty ended in another state."}, "notes": ["The hull is built from a list of measured and predicted phases of these elements, in the same method. Most of those were relaxed by a learned potential and then loosely by DFT, which in a few left the potential's cell as it was.", "The energies of the metals with a U, and of O₂, F₂ and Cl₂, each have a shift that is fitted to measured formation enthalpies.", "A label such as Li1 counts that element's sites, in the structure's order.", "The formation energy is relative to bcc Li, Fe's fitted energy, fcc Rh and O₂'s fitted energy.", "Our list of phases has no other structure of this formula, so none was compared.", "Its gap is called direct or indirect in the zone of the magnetic cell, which is twice as large as the crystal's primitive cell and folds its bands.", "The calculation leaves out spin–orbit coupling, which is strong on Rh, and can change or remove the moments, and with them the order and any gap.", "r²SCAN+U can choose the wrong magnetic order, or give one to a crystal that really has none."], "caution": "Some of these results are doubtful; see the notes after them.", "structure": {"cell": {"a": 5.077, "b": 5.875, "c": 6.599, "alpha": 102.24, "beta": 97.5, "gamma": 106.66}, "sites": [["Li", "1a", 0, 0, 0], ["Li", "1c", 0, 0.5, 0], ["Li", "2i", 0.1987, 0.4033, 0.4002], ["Li", "2i", 0.3813, 0.7968, 0.811], ["Fe", "2i", 0.1946, 0.8931, 0.3904], ["Rh", "2i", 0.3975, 0.2994, 0.8021], ["O", "2i", 0.1008, 0.4329, 0.6971], ["O", "2i", 0.1006, 0.9561, 0.6939], ["O", "2i", 0.3099, 0.8498, 0.1156], ["O", "2i", 0.32, 0.3612, 0.0883], ["O", "2i", 0.4925, 0.2378, 0.5117]], "relaxed_in": "r²SCAN+U (U = 2.5 eV on Fe)", "before_relaxation": {"source": "a guess, made by putting other elements into another crystal's structure, and relaxing or resizing it with learned potentials", "space_group": "P-1", "cell": {"a": 5.004, "b": 5.839, "c": 6.557, "alpha": 102.54, "beta": 97.39, "gamma": 106.67}, "sites": [["Li", "1a", 0, 0, 0], ["Li", "1c", 0, 0.5, 0], ["Li", "2i", 0.182, 0.3987, 0.3866], ["Li", "2i", 0.4047, 0.7926, 0.8023], ["Fe", "2i", 0.194, 0.8886, 0.3877], ["Rh", "2i", 0.3995, 0.2964, 0.7977], ["O", "2i", 0.086, 0.4233, 0.6915], ["O", "2i", 0.0919, 0.9553, 0.6817], ["O", "2i", 0.298, 0.8543, 0.1212], ["O", "2i", 0.3099, 0.3599, 0.0936], ["O", "2i", 0.4996, 0.2252, 0.5023]]}}, "values": {"formation_energy_eV_per_atom": -1.763, "energy_above_hull_meV_per_atom": 13, "band_gap_eV": 0.4, "gap_is_direct": false, "least_direct_gap_eV": 0.46, "density_g_per_cm3": 4.78, "volume_Å3_per_atom": 9.02, "magnetic_order": "antiferromagnetic", "kind_of_order_is_decided_in_this_method": true, "net_moment_μB_per_formula_unit": 0.0, "dimensions_of_bonding": 3, "is_polar": false, "nearest_neighbours_Å": {"Rh–O": 1.96, "Fe–O": 1.97, "Li–O": 2.06}, "neighbours": {"Li1, Li3 and Li4": "6 O at 2.06 to 2.29 Å [LiO₆ octahedron, uneven bonds, angles 83 to 97°]", "Li2": "6 O (2 at 2.09 and 4 at 2.11 Å) [LiO₆ octahedron, angles 85 to 95°]", "Fe": "6 O at 1.97 to 2.10 Å [FeO₆ octahedron, angles 84 to 95°]", "Rh": "6 O at 1.96 to 2.05 Å [RhO₆ octahedron, angles 84 to 95°]", "O1 and O3": "1 Fe at 1.97 to 1.98 Å, 1 Rh at 2.00 Å and 4 Li at 2.06 to 2.15 Å", "O2 and O5": "2 Fe at 2.02 to 2.10 Å, 1 Rh at 2.02 to 2.05 Å and 3 Li at 2.07 to 2.29 Å", "O4": "2 Rh at 1.96 and 2.01 Å and 4 Li at 2.09 to 2.21 Å"}, "shortest_distances_of_other_pairs_Å": {"Li–Li": 2.82, "Li–Rh": 2.89, "Fe–Rh": 2.89, "Li–Fe": 2.9, "Rh–Rh": 2.96, "Fe–Fe": 3.0}, "lowest_mixture_of_other_formulas": [{"formula": "Li2RhO3", "space_group": "C2/m", "share_of_atoms": 0.6, "formation_energy_eV_per_atom": -1.66, "structure_is_from": "the Materials Project"}, {"formula": "LiFeO2", "space_group": "I4_1/amd", "share_of_atoms": 0.4, "formation_energy_eV_per_atom": -1.949, "structure_is_from": "the Materials Project"}], "energy_above_that_mixture_meV_per_atom": 13}, "notes_on_the_results": {"notes": ["DFT reaches this structure both by itself and after a learned potential has taken the relaxation's first steps. No distortion of lower symmetry was looked for, except any that an order of spins or orbitals brings, so the crystal may be unstable against one.", "Through its 6 O, each Li shares edges with 6 to 8 Li, 2 to 3 Fe and 2 to 4 Rh, and corners with 0 to 6 Li (Li–O–Li 172 to 175°), 0 to 3 Fe and 0 to 4 Rh. Through its 6 O, Fe shares edges with 7 Li, 2 Fe and 3 Rh, and corners with 6 Li. Through its 6 O, Rh shares edges with 8 Li, 3 Fe and 1 Rh, and corners with 6 Li.", "Occupations of the d shells' natural orbitals, out of 1 for each spin, with U = 2.5 eV on Fe: Fe, majority 1.00 × 3, 0.99, 0.98 and minority 0.28, 0.27, 0.11, 0.09, 0.08.", "The electrons with a U may settle in several states, and this is the lowest that a search found in this cell.", "The crystal has moments on Rh, which has no U, and in our tests on such compounds the gap in r²SCAN+U was typically a third of HSE06's."]}, "run_times": {"relaxation_and_ground_state": ["The learned potential PET-OMat, first guess at the structure, which DFT may not use (20 atoms): 13 s on 4 vCPUs (AMD EPYC).", "r²SCAN+U single point, 45 runs: from 5 s (40 atoms, 16 k-points, spin-polarised, light settings) to 57 s (40 atoms, 120 k-points, spin-polarised) on 16 vCPUs, summing to 16 min.", "r²SCAN+U search for the lowest filling of the orbitals, 3 runs (spin-polarised, light settings): from 23 s to 89 s (both of those: 20 atoms, 18 k-points) on 4 vCPUs (Intel Xeon), summing to 2.4 min.", "r²SCAN+U relaxation, 6 runs (spin-polarised): from 31 s (20 atoms, 80 k-points, 7 steps) to 77 s (40 atoms, 60 k-points, 7 steps) on 16 vCPUs, summing to 4.8 min.", "r²SCAN+U single point, 3 runs (60 k-points, spin-polarised): from 21 s to 81 s (both of those: 20 atoms) on 16 vCPUs (Intel Xeon), summing to 2.4 min.", "r²SCAN+U single point with band energies, 3 runs (40 atoms, 120 k-points, spin-polarised): from 36 s (bands at 15 k-points) to 2.1 min (bands at 219 k-points) on 16 vCPUs, summing to 4.0 min.", "Together these used 7.4 vCPU-hours."]}}